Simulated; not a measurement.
{"formula": "V3Ru", "space_group": "Cmcm", "property": "Mössbauer parameters", "of": {"nucleus": "99Ru"}, "method": {"name": "r²SCAN", "program": "dft", "known_error": "In our tests its isomer shifts missed 11 measured ones by 0.06 mm/s on average, of a range of 1.9."}, "notes": ["The parameters are for atoms at rest. Velocities are for the γ ray of 89.4 keV. The coupling is eQVzz, for the excited level's tabulated quadrupole moment Q of +231 mb (Stone, IAEA, INDC(NDS)-0833, 2021).", "The isomer shift is against Ru metal, from the density at the nucleus by a straight line that is fitted to the measured shifts of 11 sites. Four of those are complex ions, which we calculated in salts of our own choice. We haven't compared this nucleus's calculated couplings with measured ones."], "structure": {"cell": {"a": 5.965, "b": 8.395, "c": 4.204}, "sites": [["V", "4c", 0, 0.1216, 0.25], ["V", "8g", 0.2463, 0.8753, 0.25], ["Ru", "4c", 0, 0.6266, 0.25]], "relaxed_in": "r²SCAN", "starting_structure": "a calculated one from the Open Quantum Materials Database"}, "values": {"sites": {"Ru": {"isomer_shift_mm_per_s": 0.24, "quadrupole_coupling_mm_per_s": -0.21, "Vzz_1e21_V_per_m2": -2.7, "asymmetry": 0.18, "Vzz_axis": "along a"}}}, "ground_state": {"method": "r²SCAN", "program": "dft", "energy_above_hull_meV_per_atom": 0, "magnetic_order": "none"}, "notes_on_the_results": {"notes": ["By Löwdin's projections, Ru's d orbitals hold 7.34 electrons, and dxy + dx²−y² − (dxz + dyz)/2 − dz² is 0.00, with z along the axis of Vzz. These counts move charge from anions to cations, so they compare only between sites with like neighbours, and to about 0.03 electron. A positive imbalance makes Vzz more positive, but uneven p orbitals, which aren't counted, often outweigh it."]}, "run_times": {"this_property": ["r²SCAN single point with electric field gradients, 2 runs (8 atoms): 8 s (1,936 k-points) and 21 s (3,920 k-points) on 16 vCPUs (AMD EPYC).", "r²SCAN single point (8 atoms, 900 k-points): 26 s on 4 vCPUs (AMD EPYC).", "Together these used 9.5 vCPU-minutes."]}}